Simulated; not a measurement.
{"formula": "RbNaUCl6", "space_group": "P-31c", "property": "relaxed structure and formation energy", "method": {"name": "r²SCAN+U (U = 1 eV on uranium)", "program": "dft", "known_error": "On oxides and halides of Ce and uranium in our tests, it missed measured formation enthalpies by 0.04 eV per atom on average."}, "notes": ["A learned potential took the relaxation's first steps, and DFT finished it. No distortion of lower symmetry was looked for, except any that an order of spins or orbitals brings, so the crystal may be unstable against one.", "The values with spin–orbit coupling rest on a further run, with no atom moved and the spins started along c. All the others leave it out.", "The hull is built from a list of measured and predicted phases of these elements, in the same method. Most of those were relaxed by a learned potential and then loosely by DFT, which in a few left the potential's cell as it was.", "The energies of the metals with a U, and of O₂, F₂ and Cl₂, each have a shift that is fitted to measured formation enthalpies.", "The formation energy is relative to bcc Rb, bcc Na, uranium's fitted energy and Cl₂'s fitted energy.", "Our list of phases has no other structure of this formula, so none was compared.", "The moments on uranium are the spins alone, without the orbital moment, which opposes the spin and is usually as large or larger. The real moments on uranium, and their order, may be quite different, or they may vanish.", "Uranium has no stable isotope, so this crystal is radioactive.", "The formation energy isn't corrected for spin–orbit coupling.", "In our tests on UO₂, CeO₂ and CeF₃, the gap in r²SCAN+U was about 1 to 3 eV too narrow (against the measured gaps in Chen and Kaltsoyannis, J. Phys. Chem. C 126, 11426, 2022; Lukens et al., Chemical Science, 2023; and Itoh et al., Journal of Luminescence, 2009).", "With spin–orbit coupling a gap in r²SCAN+U is usually too narrow, so it needn't be nearer the real one than the gap without.", "r²SCAN+U can choose the wrong magnetic order, or give one to a crystal that really has none."], "caution": "Some of these results are doubtful; see the notes after them.", "structure": {"cell": {"a": 7.103, "c": 14.207}, "sites": [["Rb", "2b", 0, 0, 0], ["Na", "2c", "1/3", "2/3", 0.25], ["U", "2d", "2/3", "1/3", 0.25], ["Cl", "12i", 0.018, 0.3778, 0.6422]], "relaxed_in": "r²SCAN+U (U = 1 eV on uranium)", "before_relaxation": {"source": "a calculated one from the Alexandria database", "space_group": "P-31c", "cell": {"a": 7.203, "c": 14.343}, "sites": [["Rb", "2b", 0, 0, 0], ["Na", "2c", "1/3", "2/3", 0.25], ["U", "2d", "2/3", "1/3", 0.25], ["Cl", "12i", 0.0233, 0.3809, 0.6436]]}}, "values": {"formation_energy_eV_per_atom": -2.166, "energy_above_hull_meV_per_atom": 0, "band_gap_eV": 1.93, "gap_is_direct": true, "least_direct_gap_eV": 1.93, "density_g_per_cm3": 2.99, "volume_Å3_per_atom": 34.48, "magnetic_order": "ferromagnetic", "kind_of_order_is_decided_in_this_method": false, "net_moment_μB_per_formula_unit": 2.0, "band_gap_with_spin_orbit_eV": 1.58, "dimensions_of_bonding": 3, "is_polar": false, "nearest_neighbours_Å": {"U–Cl": 2.64, "Na–Cl": 2.81, "Rb–Cl": 3.31}, "neighbours": {"Rb": "6 Cl at 3.31 Å [RbCl₆ octahedron, angles 87 to 93°]", "Na": "6 Cl at 2.81 Å [NaCl₆ octahedron, angles 79 to 96°]", "U": "6 Cl at 2.64 Å [UCl₆ octahedron, angles 85 to 95°]", "Cl": "1 U at 2.64 Å, 1 Na at 2.81 Å and 1 Rb at 3.31 Å"}, "lowest_mixture_of_other_formulas": [{"formula": "Na2UCl6", "space_group": "P-3m1", "share_of_atoms": 0.5, "formation_energy_eV_per_atom": -2.099, "structure_is_from": "the Materials Project"}, {"formula": "Rb2UCl6", "space_group": "P-3m1", "share_of_atoms": 0.5, "formation_energy_eV_per_atom": -2.231, "structure_is_by_analogy": true}], "energy_above_that_mixture_meV_per_atom": -1}, "notes_on_the_results": {"notes": ["Through its 6 Cl, Na shares edges with 3 U. Through its 6 Cl, U shares edges with 3 Na. That count leaves out Rb.", "The magnetic order is undecided, since the lowest states are too close to rank with confidence. The spins lie 7.1 Å or more apart and hardly couple, so they would be paramagnetic at all but the lowest temperatures.", "Occupations of the f shells' natural orbitals, out of 1 for each spin, with U = 1 eV on uranium: U, majority 1.00 × 2, 0.14 × 2, 0.07, 0.04 × 2 and minority 0.09 × 3, 0.04 × 2, 0.03, 0.00. These 5f orbitals are found without spin–orbit coupling, which would mix them, so the real states are combinations of them.", "The electrons with a U may settle in several states, and this is the lowest that a search found in this cell.", "The band gap is direct, at M. Both edges of the gap belong to the majority spin. The valence bands are as high at a point near k = (0.63, −0.25, 0.04), to within 0.01 eV. Here k is in the reciprocal axes of the conventional cell."]}, "run_times": {"relaxation_and_ground_state": ["The learned potential PET-OMat, first guess at the structure, which DFT may not use (18 atoms): 7 s on 4 vCPUs (Intel Xeon).", "r²SCAN+U single point, 8 runs (18 atoms): from 8 s (12 k-points, light settings) to 35 s (32 k-points, spin-polarised) on 4 vCPUs (AMD EPYC), summing to 2.6 min.", "r²SCAN+U single point, 6 runs (spin-polarised): from 12 s (36 atoms, 6 k-points, light settings) to 35 s (36 atoms, 16 k-points, light settings) on 16 vCPUs, summing to 2.1 min.", "r²SCAN+U search for the lowest filling of the orbitals, 2 runs (18 atoms, 4 k-points, spin-polarised, light settings): 8 to 10 s each on 4 vCPUs (AMD EPYC).", "r²SCAN+U relaxation (18 atoms, 32 k-points, spin-polarised, 7 steps): 54 s on 16 vCPUs (AMD EPYC).", "r²SCAN+U single point with band energies, 3 runs (18 atoms, spin-polarised): from 16 s (12 k-points, bands at 13 k-points) to 29 s (75 k-points, bands at 13 k-points) on 16 vCPUs, summing to 65 s.", "r²SCAN+U+SOC single point with band energies, 2 runs (18 atoms, 12 k-points): 80 s (bands at 13 k-points) and 8.5 min (with a search for the band edges over many further k-points) on 16 vCPUs.", "Together these used 3.9 vCPU-hours."]}}